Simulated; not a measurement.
{"series": "Binding of C₆H₄NO₂⁻, to give M(II) with 1 × picolinate, at a net charge of +1", "what_changes": "the element M", "about": "These values are gathered from the members' own records, and the series may have further members that aren't given here. A pair of members is compared in the methods that have both. The methods disagree on it if two put it in opposite orders, each by more than any stated margin, and it's otherwise too close to tell if one is within that margin. Signs are counted likewise. A percentage is null where the mean size is within the margin. Agreement between methods doesn't show that they're right.", "quantities": [{"quantity": "log₁₀ K of binding, with 12 outer waters", "methods_and_checks": ["Single points in def2-TZVPD and SMD water, with any CCSD(T) in a local approximation (DLPNO) and near its basis limit, on B3LYP-D4's structures and vibrations of the lowest forms that a learned potential proposed, at 25 °C. Any CCSD(T) has ωB97M-V's outer waters. All methods share their arrangements, which scatter by about 6 kJ/mol a solute, so small differences between members may be chance. Against 553 binding constants that were measured, or follow from measured constants, ωB97M-V's values with 12 outer waters were 2.5 powers of ten off on average (50% of their mean size), with a mean error of +1.8. The other methods' average misses were: PBE0-D3(BJ) 3.3, r²SCAN-D4 2.9, CCSD(T) 2.5 (on 131). Between like-charged cases that differ only in the ion or the ligand, the 2741 changes were off by 67% of their measured mean size, and 92% of the 1754 of a power of ten or more had the right sign. Within one oxidation state, the 2708 changes were off by 67% of their measured mean size, and 92% of the 1736 of a power of ten or more had the right sign. The check of ωB97M-V, whose marks were 2 powers of ten, 50% and 85%, was missed."], "members": [{"member": "Co", "note": "[Co(H₂O)₆]²⁺ + C₆H₄NO₂⁻ ⇌ [Co(C₆H₄NO₂)(H₂O)₄]⁺ + 2 H₂O.", "ωB97M-V": 10.3, "PBE0-D3(BJ)": 11.4, "r²SCAN-D4": 11.3}, {"member": "Ni", "note": "[Ni(H₂O)₆]²⁺ + C₆H₄NO₂⁻ ⇌ [Ni(C₆H₄NO₂)(H₂O)₄]⁺ + 2 H₂O.", "ωB97M-V": 9.4, "PBE0-D3(BJ)": 10.8, "r²SCAN-D4": 10.1}, {"member": "Cu", "note": "[Cu(H₂O)₆]²⁺ + C₆H₄NO₂⁻ ⇌ [Cu(C₆H₄NO₂)(H₂O)₄]⁺ + 2 H₂O.", "ωB97M-V": 9.9, "PBE0-D3(BJ)": 10.9, "r²SCAN-D4": 10.5}, {"member": "Zn", "note": "[Zn(H₂O)₆]²⁺ + C₆H₄NO₂⁻ ⇌ [Zn(C₆H₄NO₂)(H₂O)₄]⁺ + 2 H₂O.", "ωB97M-V": 7.5, "PBE0-D3(BJ)": 8.5, "r²SCAN-D4": 7.4, "CCSD(T)": 8.5}], "agreement": {"margin": 0.5, "all methods": {"on_each_member's_sign": {"agree": 4, "disagree": 0}, "on_each_pair's_order": {"agree": 4, "disagree": 0, "too_close_to_tell": 2}}, "PBE0-D3(BJ) against ωB97M-V": {"on_each_member's_sign": {"agree": 4, "disagree": 0}, "on_each_pair's_order": {"agree": 4, "disagree": 0, "too_close_to_tell": 2}, "mean_difference": 1.12, "mean_absolute_difference_as_percent_of_the_mean_size": 12.1, "mean_absolute_difference_in_changes_between_members_as_percent_of_their_mean_size": 14.6}, "r²SCAN-D4 against ωB97M-V": {"on_each_member's_sign": {"agree": 4, "disagree": 0}, "on_each_pair's_order": {"agree": 4, "disagree": 0, "too_close_to_tell": 2}, "mean_difference": 0.55, "mean_absolute_difference_as_percent_of_the_mean_size": 6.5, "mean_absolute_difference_in_changes_between_members_as_percent_of_their_mean_size": 38.2}}}, {"quantity": "log₁₀ K of binding, with no outer waters", "methods_and_checks": ["Single points in def2-TZVPD and SMD water, with any CCSD(T) in a local approximation (DLPNO) and near its basis limit, on B3LYP-D4's structures and vibrations of the lowest forms that a learned potential proposed, at 25 °C. Each species' form was chosen by ωB97M-V, allowing for outer waters, and so needn't be its lowest without them, or in another method. Against 553 binding constants that were measured, or follow from measured constants, ωB97M-V's values with no outer waters were 9.3 powers of ten off on average (185% of their mean size), with a mean error of +9.3. The other methods' average misses were: PBE0-D3(BJ) 10.0, r²SCAN-D4 10.1, LC-ωPBE-D3(BJ) 10.4, CCSD(T) 9.1 (on 188). Between like-charged cases that differ only in the ion or the ligand, the 2741 changes were off by 121% of their measured mean size, and 93% of the 1754 of a power of ten or more had the right sign. Within one oxidation state, the 2708 changes were off by 120% of their measured mean size, and 93% of the 1736 of a power of ten or more had the right sign. The check of ωB97M-V, whose marks were 2 powers of ten, 50% and 85%, was missed."], "members": [{"member": "Co", "note": "[Co(H₂O)₆]²⁺ + C₆H₄NO₂⁻ ⇌ [Co(C₆H₄NO₂)(H₂O)₄]⁺ + 2 H₂O.", "ωB97M-V": 12.8, "PBE0-D3(BJ)": 13.8, "r²SCAN-D4": 14.0, "LC-ωPBE-D3(BJ)": 14.6}, {"member": "Ni", "note": "[Ni(H₂O)₆]²⁺ + C₆H₄NO₂⁻ ⇌ [Ni(C₆H₄NO₂)(H₂O)₄]⁺ + 2 H₂O.", "ωB97M-V": 13.5, "PBE0-D3(BJ)": 14.1, "r²SCAN-D4": 14.5, "LC-ωPBE-D3(BJ)": 15.1}, {"member": "Cu", "note": "[Cu(H₂O)₆]²⁺ + C₆H₄NO₂⁻ ⇌ [Cu(C₆H₄NO₂)(H₂O)₄]⁺ + 2 H₂O.", "ωB97M-V": 16.8, "PBE0-D3(BJ)": 18.0, "r²SCAN-D4": 18.9, "LC-ωPBE-D3(BJ)": 19.3}, {"member": "Zn", "note": "[Zn(H₂O)₆]²⁺ + C₆H₄NO₂⁻ ⇌ [Zn(C₆H₄NO₂)(H₂O)₄]⁺ + 2 H₂O.", "ωB97M-V": 11.7, "PBE0-D3(BJ)": 12.3, "r²SCAN-D4": 11.8, "LC-ωPBE-D3(BJ)": 13.1, "CCSD(T)": 12.7}], "agreement": {"margin": 0.5, "all methods": {"on_each_member's_sign": {"agree": 4, "disagree": 0}, "on_each_pair's_order": {"agree": 5, "disagree": 0, "too_close_to_tell": 1}}, "PBE0-D3(BJ) against ωB97M-V": {"on_each_member's_sign": {"agree": 4, "disagree": 0}, "on_each_pair's_order": {"agree": 5, "disagree": 0, "too_close_to_tell": 1}, "mean_difference": 0.85, "mean_absolute_difference_as_percent_of_the_mean_size": 6.2, "mean_absolute_difference_in_changes_between_members_as_percent_of_their_mean_size": 13.7}, "r²SCAN-D4 against ωB97M-V": {"on_each_member's_sign": {"agree": 4, "disagree": 0}, "on_each_pair's_order": {"agree": 5, "disagree": 0, "too_close_to_tell": 1}, "mean_difference": 1.1, "mean_absolute_difference_as_percent_of_the_mean_size": 8.0, "mean_absolute_difference_in_changes_between_members_as_percent_of_their_mean_size": 38.7}, "LC-ωPBE-D3(BJ) against ωB97M-V": {"on_each_member's_sign": {"agree": 4, "disagree": 0}, "on_each_pair's_order": {"agree": 5, "disagree": 0, "too_close_to_tell": 1}, "mean_difference": 1.82, "mean_absolute_difference_as_percent_of_the_mean_size": 13.3, "mean_absolute_difference_in_changes_between_members_as_percent_of_their_mean_size": 21.9}}}, {"quantity": "the product's shortest bond from the centre to that ligand, in Å", "methods_and_checks": ["B3LYP-D4 in C-PCM water, with no outer waters. Each species' form was chosen by ωB97M-V, allowing for outer waters, and so needn't be its lowest without them, or in another method."], "members": [{"member": "Co", "note": "In [Co(C₆H₄NO₂)(H₂O)₄]⁺.", "B3LYP-D4": 2.068}, {"member": "Ni", "note": "In [Ni(C₆H₄NO₂)(H₂O)₄]⁺.", "B3LYP-D4": 2.037}, {"member": "Cu", "note": "In [Cu(C₆H₄NO₂)(H₂O)₄]⁺.", "B3LYP-D4": 1.974}, {"member": "Zn", "note": "In [Zn(C₆H₄NO₂)(H₂O)₄]⁺.", "B3LYP-D4": 2.076}]}]}